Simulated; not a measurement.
{"formula": "GaP", "space_group": "F-43m", "property": "the optical frequencies, with the atoms that move in each", "method": {"name": "lattice dynamics at Γ, starting from the crystal as relaxed in LDA", "program": "our DFT code", "run_in": "LDA", "as_run": ["Our DFT code calculated the vibrations at Γ by perturbation theory in LDA, for the relaxed crystal."], "in_general": "The harmonic frequencies at the zone centre of the primitive cell are calculated in the ground state's own method and magnetic order, for a metal or an insulator. They leave out the longitudinal shift, anharmonicity and the rest of the zone, so they can't show that a crystal is stable. Against 15 or more crystals' measurements, r²SCAN's and HSE06's highest frequency was typically 2 or 3% off, more if soft. Our DFT code gives the force constants, or VASP the forces on displaced atoms, from which our own scripts take them. The scripts impose the crystal's symmetry and the acoustic sum rule, and find the modes."}, "notes": ["Our DFT code calculated the vibrations at Γ by perturbation theory in LDA, for the relaxed crystal."], "structure": {"cell": {"a": 5.391}, "sites": [["Ga", "4a", 0, 0, 0], ["P", "4c", 0.25, 0.25, 0.25]], "relaxed_in": "LDA", "starting_structure": "a measured one from the Crystallography Open Database"}, "values": {"lowest_optical_vibration_at_Γ_in_cm⁻¹": 365, "highest_vibration_at_Γ_without_the_longitudinal_shift_in_cm⁻¹": 365}, "notes_on_the_results": {"notes": ["Optical vibrations at Γ in cm⁻¹: 365 (×3). Its kinetic energy is 69% P and 31% Ga. In a polar crystal these are the transverse frequencies.", "Each element's frequency in cm⁻¹, if one of its atoms moved in every primitive cell, all in step, with the other atoms held, as a root mean square over sites and directions: Ga 202 and P 304. That leaves out the forces between an atom and its own copies, the nearest 3.8 Å away, so an atom that moved alone could be far faster. The root mean square of all the frequencies at Γ, with the three acoustic ones as zero, is 258 cm⁻¹."]}, "run_times": {"this_calculation": ["Our DFT code, LDA DFPT Γ-point phonons with their ground state (2 atoms, 7×7×7 k-mesh): 3 s on 4 vCPUs (Intel Xeon)."]}}